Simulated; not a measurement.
{"formula": "Zr2Ni2Cu", "space_group": "P4/mbm", "property": "Bader charges", "method": {"name": "r²SCAN, with Bader's analysis of the density", "program": "our DFT code", "known_error": "In our tests on over 100 crystals, our DFT code's and VASP's mean charges of an element differed by 0.01 e in the median, and by about 0.3 e at most, in perchlorates, where our DFT code's match a calculation with all the electrons."}, "notes": ["A Bader charge is not an oxidation state: in a salt it's usually smaller, and in an alloy it also counts how the atoms share the space.", "Our own script averages the atoms' charges, and gives any maximum of the density on a bond between two like atoms of a non-metal or metalloid to those atoms.", "Electrons between the atoms, as in an electride, count as an atom's unless the density has a maximum there."], "structure": {"cell": {"a": 6.874, "c": 3.312}, "sites": [["Zr", "4g", 0.1764, 0.6764, 0], ["Ni", "4h", 0.3742, 0.8742, 0.5], ["Cu", "2b", 0, 0, 0.5]], "relaxed_in": "r²SCAN", "starting_structure": "a calculated one from the Alexandria database"}, "values": {"mean_charges_e": {"Zr": 1.53, "Ni": -1.21, "Cu": -0.63}, "mean_basin_volumes_Å3": {"Zr": 13.9, "Ni": 16.4, "Cu": 17.4}}, "ground_state": {"method": "r²SCAN", "program": "our DFT code", "energy_above_hull_meV_per_atom": 57, "magnetic_order": "none"}, "notes_on_the_results": {"notes": ["The remaining notes are on the crystal's structure and ground state.", "Another structure of this formula, one from Alexandria in space group Immm, lies 17 meV per atom below the crystal."]}, "run_times": {"this_property": ["Our DFT code, r²SCAN single point with Bader charges (10 atoms, 550 k-points): 69 s on 4 vCPUs (Intel Xeon)."]}}